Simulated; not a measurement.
{"formula": "C14H14N2O2S2", "space_group": "P-1", "property": "orbital make-up of the electronic states", "method": {"name": "r²SCAN+rVV10, with Löwdin's projections of the states", "program": "our DFT code", "known_error": "In our tests on 61 crystals, our DFT code and VASP agreed within 0.05 eV on a centre and 1 point on a share nine times in ten, but another choice of orbitals often changes a share by 10 to 60% of itself, and typically moves a centre by 0.1 eV, or by 0.3 for an early metal's d and 0.7 for a metal's p."}, "notes": ["Our DFT code projects the states on free atoms' orbitals, made orthogonal by Löwdin's method, and our own script averages over energy, so counts and shares are approximate.", "A shell's centre is the mean energy of the middle 80% of its filled states, over all its element's atoms, and its marks are the means around their 10% and 90% points. Its count includes its share of the bonds, so a formally empty shell has one too.", "Energies are from the valence-band top, and states are counted down to −12 eV. A shell may have gaps between its marks, so its centre is a mean and needn't be a level. Weight in a distant band can pull a mark far out, and the centre too.", "The shares of the highest filled and the lowest empty state are means over any states that are degenerate with them. Those within 0.3 eV can differ, since a flatter band nearby can outweigh that state.", "The rest of the states lies in shells that aren't named, such as most elements' outer s, or in no orbital, as between the atoms.", "The remaining notes are on the crystal's structure and ground state.", "In a crystal of molecules, the gap in r²SCAN+rVV10 was typically 35 to 45% narrower than by G₀W₀ in our tests."], "caution": "Some of these results are doubtful; see the notes after them.", "structure": {"cell": {"a": 7.502, "b": 9.677, "c": 10.719, "alpha": 105.62, "beta": 104.47, "gamma": 99.51}, "sites": [["C", "2i", -0.0059, 0.4775, 0.3235], ["C", "2i", 0.0084, 0.2385, 0.9353], ["C", "2i", 0.0407, 0.2401, 0.5544], ["C", "2i", 0.076, 0.0346, 0.7836], ["C", "2i", 0.0831, 0.0615, 0.2154], ["C", "2i", 0.1209, 0.1845, 0.8587], ["C", "2i", 0.134, 0.741, 0.43], ["C", "2i", 0.1506, 0.8587, 0.0646], ["C", "2i", 0.1499, 0.5979, 0.3714], ["C", "2i", 0.1799, 0.4997, 0.6634], ["C", "2i", 0.1985, 0.359, 0.6008], ["C", "2i", 0.1969, 1.0083, 0.139], ["C", "2i", 0.3003, 0.8702, 0.4702], ["C", "2i", 0.3578, 0.7024, 0.9969], ["H", "2i", 0.0074, 0.3672, 0.2774], ["H", "2i", 0.054, 0.13, 0.5061], ["H", "2i", 0.0435, 0.3549, 0.9949], ["H", "2i", 0.1654, 0.9928, 0.7248], ["H", "2i", 0.1218, 0.178, 0.2752], ["H", "2i", 0.244, 0.2595, 0.8568], ["H", "2i", 0.2763, 0.852, 0.9095], ["H", "2i", 0.2856, 0.5798, 0.3627], ["H", "2i", 0.2845, 0.9692, 0.5402], ["H", "2i", 0.334, 0.344, 0.5891], ["H", "2i", 0.3214, 0.0816, 0.1376], ["H", "2i", 0.3151, 0.8953, 0.3791], ["H", "2i", 0.4321, 0.8456, 0.5187], ["H", "2i", 0.4851, 0.4266, 0.0854], ["O", "2i", 0.3276, 0.7846, 0.7368], ["O", "2i", 0.4663, 0.3879, 0.3113], ["N", "2i", 0.2647, 0.8068, 0.9834], ["N", "2i", 0.4509, 0.658, 0.9026], ["S", "2i", 0.3752, 0.6316, 0.1246], ["S", "2i", 0.3811, 0.6486, 0.7384]], "relaxed_in": "r²SCAN+rVV10", "starting_structure": "a measured one from the Crystallography Open Database"}, "values": {"filled_shells": {"C 2p": {"electrons_per_atom": 2.8, "centre_eV": -4.73, "lower_mark_eV": -9.5, "upper_mark_eV": -1.1}, "H 1s": {"electrons_per_atom": 0.7, "centre_eV": -5.83, "lower_mark_eV": -10.1, "upper_mark_eV": -3.1}, "O 2p": {"electrons_per_atom": 4.8, "centre_eV": -4.08, "lower_mark_eV": -7.6, "upper_mark_eV": -2.6}, "N 2p": {"electrons_per_atom": 3.7, "centre_eV": -6.04, "lower_mark_eV": -10.6, "upper_mark_eV": -1.3}, "S 3p": {"electrons_per_atom": 2.9, "centre_eV": -2.71, "lower_mark_eV": -8.7, "upper_mark_eV": -0.1}}, "shares_within_0.3_eV_of_the_valence_band_top_percent": {"S 3p": 66, "C 2p": 23, "N 2p": 7, "O 2p": 1, "H 1s": 1, "the rest": 2}, "shares_within_0.3_eV_of_the_conduction_band_bottom_percent": {"C 2p": 61, "S 3p": 16, "N 2p": 9, "H 1s": 3, "O 2p": 2, "the rest": 10}, "shares_of_the_highest_filled_state_percent": {"S 3p": 70, "C 2p": 21, "N 2p": 5, "H 1s": 1, "O 2p": 1, "the rest": 2}, "shares_of_the_lowest_empty_state_percent": {"C 2p": 59, "S 3p": 16, "N 2p": 9, "H 1s": 3, "O 2p": 2, "the rest": 10}}, "ground_state": {"method": "r²SCAN+rVV10", "program": "our DFT code", "energy_above_hull_meV_per_atom": 210, "magnetic_order": "none"}, "notes_on_the_results": {"notes": ["What a shell has below the lowest energy that is counted, as in the 2s bands of N, O and F, is left out, so its count can be short. That limit may run through a band here, so the marks and centres of H 1s and N 2p may depend on it.", "The remaining notes are on the crystal's structure and ground state.", "Its volume ends 8% smaller than in the measured structure from which it began. The calculation leaves out thermal and zero-point expansion."]}, "run_times": {"this_property": ["Our DFT code, r²SCAN+rVV10 single point with density of states (68 atoms, 36 k-points, 288-point k-mesh for the density of states): 4.4 min on 16 vCPUs (Intel Xeon)."]}}